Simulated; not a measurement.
{"formula": "CmIrO4", "space_group": "P2_1/c", "property": "Mössbauer parameters", "of": {"nucleus": "193Ir"}, "method": {"name": "r²SCAN", "program": "dft", "known_error": "These runs use the DFT code's usual PAW data, as the ground state did."}, "notes": ["The hyperfine field rests on the calculated magnetic order, leaves out its orbital and dipolar parts, which can be as large, and isn't given as a value. It has hardly been tested at this nucleus, and may be several times off.", "Spin–orbit coupling is left out, which can move the gradients at and beside Cm and Ir. In our tests it moved some heavy elements' by next to nothing, and Bi's in Bi₂Se₃ by over half.", "The gradients are those of the magnetic state, whose order, uneven filling of the orbitals or slight distortion can give a site a gradient or an asymmetry that the structure's symmetry forbids.", "The gradient at Ir depends on how its open d shell is filled, which spin–orbit coupling, left out here, can change. In our tests on four salts of Fe with nearly degenerate d orbitals, the splittings were mostly 1.6 to 3 times too large.", "Where the asymmetry is near 1, the signs and Vzz's axis say little.", "The remaining notes are on the crystal's structure and ground state.", "Nearly all the compounds of Cm from which the hull is built are copies of like elements' compounds, so a missing competing phase is likelier than usual.", "Without a U, r²SCAN can turn an insulating oxide or halide with moments into a metal.", "The magnetic orders were compared without spin–orbit coupling, which is strong on Ir, and can change which is lowest.", "r²SCAN can give a metal moments that are too large, or that the real one lacks, and can choose the wrong order."], "structure": {"cell": {"a": 7.559, "b": 5.438, "c": 7.502, "beta": 99.89}, "sites": [["Cm", "4e", 0.16, 0.2229, 0.3977], ["Ir", "4e", 0.3379, 0.729, 0.2014], ["O", "4e", 0.1128, 0.527, 0.1755], ["O", "4e", 0.1828, 0.0047, 0.1268], ["O", "4e", 0.333, 0.6338, 0.948], ["O", "4e", 0.4412, 0.0906, 0.7974]], "relaxed_in": "r²SCAN", "starting_structure": "a guess, made by putting other elements into another crystal's structure, with its cell estimated from like compounds, by learned potentials and a fit to DFT's volumes"}, "values": {"sites": {"Ir": {"isomer_shift_mm_per_s": -0.46, "quadrupole_splitting_mm_per_s": 1.31, "Vzz_1e21_V_per_m2": 7.39, "asymmetry": 0.99, "contact_hyperfine_field_T": null}}}, "ground_state": {"method": "r²SCAN", "program": "dft", "energy_above_hull_meV_per_atom": 15, "magnetic_order": "ferrimagnetic"}, "notes_on_the_results": {"notes": ["The parameters are for atoms at rest. Velocities are for the γ ray of 73 keV. The splitting has the sign of eQVzz, for the ground level's tabulated quadrupole moment Q of +751 mb (Stone, IAEA, INDC(NDS)-0833, 2021).", "At Ir the asymmetry is so near 1 that the quadrupole splitting and Vzz have no sign.", "At Ir the calculation gives a contact hyperfine field of +52.4 T, counted as positive along the crystal's net spin moment.", "By Löwdin's projections in the DFT code, Ir's d orbitals hold 6.80 electrons, and dxy + dx²−y² − (dxz + dyz)/2 − dz² is −0.01, with z along the axis of Vzz. These counts move charge from anions to cations, so they compare only between sites with like neighbours, and to about 0.03 electron. A positive imbalance makes Vzz more positive, but uneven p orbitals, which aren't counted, often outweigh it.", "The isomer shift is against Ir metal, from the density at the nucleus by a straight line that is fitted to the measured shifts of 7 sites. So few sites make the known error itself unsure, and five of them are complex ions, which we calculated in salts of our own choice."]}, "run_times": {"this_property": ["r²SCAN single point with electric field gradients (24 atoms, 648 k-points, spin-polarised): 4.2 min on 16 vCPUs (Intel Xeon).", "r²SCAN single point with electric field gradients on a coarser k-mesh as a check (24 atoms, 300 k-points, spin-polarised): 69 s on 16 vCPUs (Intel Xeon).", "r²SCAN single point (24 atoms, 336 k-points, spin-polarised): 3.2 min on 16 vCPUs (Intel Xeon).", "Together these used 2.3 vCPU-hours."]}}